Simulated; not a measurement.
{"formula": "In4Sn3O12", "space_group": "P1", "property": "dielectric response", "method": {"name": "r²SCAN perturbation theory, at 0 K", "program": "dft", "known_error": "In our tests against measurements, in r²SCAN, electronic permittivities of main-group and closed-shell compounds were typically 4% too high (65 crystals), and static ones under 20 were 4% off (85, mostly measured at room temperature)."}, "notes": ["The indices and the reflectance, at normal incidence, hold well below the gap and above the vibrations, and the polarisability is by Clausius and Mossotti's relation. A single permittivity is a mean over directions, and the single index and the reflectance follow from the mean electronic permittivity. The principal indices are listed lowest first, and the birefringence is their spread.", "Tensors have x along a and y in the plane of a and b, and a Born tensor is that of the atom at its site's listed position, with a row for each direction of the field. An element's sites are numbered in the structure's order.", "The listed frequencies are harmonic, at Γ and transverse, with each degenerate set given once. Stability away from Γ wasn't calculated.", "The static permittivity is for a cell that keeps its shape, so it leaves out any part from a piezoelectric strain.", "The values leave out spin–orbit coupling.", "The remaining notes are on the crystal's structure and ground state.", "The gap of an oxide of Zn, Cd, In or tetravalent Sn in r²SCAN is often half the real one."], "values": {"static_permittivity": 17.3, "electronic_permittivity": 4.41, "ionic_permittivity": 12.9, "refractive_index": 2.1, "principal_refractive_indices": [2.099, 2.099, 2.102], "birefringence": 0.004, "reflectance_below_the_gap": 0.126, "electronic_polarisability_Å3_per_formula_unit": 29.4, "static_permittivity_tensor": [[17.7, -0.4, -0.3], [-0.4, 17.1, 0.1], [-0.3, 0.1, 17.0]], "electronic_permittivity_tensor": [[4.41, 0, 0], [0, 4.41, 0], [0, 0, 4.42]], "born_charges_e": [{"site": "In1", "mean": 3.45, "tensor": [[3.39, 0.35, -0.01], [0.28, 3.4, -0.1], [0.02, -0.08, 3.56]]}, {"site": "In2", "mean": 3.38, "tensor": [[3.23, 0.17, 0.02], [0.18, 3.5, 0.01], [-0.1, 0.07, 3.41]]}, {"site": "In3", "mean": 3.42, "tensor": [[3.48, -0.04, -0.02], [-0.08, 3.35, 0.28], [-0.06, 0.26, 3.43]]}, {"site": "In4", "mean": 3.43, "tensor": [[3.39, -0.11, 0.27], [-0.06, 3.46, -0.04], [0.29, 0.05, 3.45]]}, {"site": "In5", "mean": 3.41, "tensor": [[3.41, -0.09, 0.24], [-0.02, 3.43, -0.08], [0.27, 0.02, 3.38]]}, {"site": "In6", "mean": 3.41, "tensor": [[3.44, -0.11, -0.04], [0.02, 3.29, 0.18], [-0.09, 0.16, 3.49]]}, {"site": "In7", "mean": 3.42, "tensor": [[3.51, -0.07, 0.04], [0, 3.24, 0.16], [-0.04, 0.18, 3.49]]}, {"site": "In8", "mean": 3.46, "tensor": [[3.44, 0.22, -0.03], [0.22, 3.47, 0.04], [-0.04, 0.07, 3.46]]}, {"site": "Sn1", "mean": 4.28, "tensor": [[4.37, -0.2, 0.1], [-0.02, 4.19, 0.22], [-0.01, 0.19, 4.29]]}, {"site": "Sn2", "mean": 4.19, "tensor": [[4.11, 0, 0.22], [0.02, 4.19, -0.11], [0.31, -0.01, 4.29]]}, {"site": "Sn3", "mean": 4.15, "tensor": [[4.04, -0.11, -0.32], [-0.45, 4.25, -0.14], [-0.27, -0.35, 4.15]]}, {"site": "Sn4", "mean": 4.15, "tensor": [[4.36, -0.16, -0.42], [-0.29, 4.13, -0.24], [-0.19, -0.53, 3.96]]}, {"site": "Sn5", "mean": 4.16, "tensor": [[4.1, -0.07, 0.28], [0, 4.28, -0.03], [0.35, 0.07, 4.1]]}, {"site": "Sn6", "mean": 4.26, "tensor": [[4.13, 0.28, -0.07], [0.32, 4.37, 0.02], [-0.21, 0.07, 4.28]]}, {"site": "O1", "mean": -2.2, "tensor": [[-2.52, -0.03, -0.47], [-0.04, -2.1, -0.12], [-0.48, -0.07, -1.97]]}, {"site": "O2", "mean": -2.19, "tensor": [[-2.36, 0.12, -0.25], [0.1, -2.23, -0.01], [-0.26, 0.08, -1.97]]}, {"site": "O3", "mean": -2.23, "tensor": [[-2.06, -0.15, 0.26], [-0.11, -2.22, 0.36], [0.27, 0.33, -2.4]]}, {"site": "O4", "mean": -2.16, "tensor": [[-2.25, -0.08, 0.1], [-0.05, -2.02, 0.19], [0.11, 0.09, -2.2]]}, {"site": "O5", "mean": -2.21, "tensor": [[-1.86, -0.34, -0.02], [-0.3, -2.65, -0.06], [-0.05, -0.13, -2.13]]}, {"site": "O6", "mean": -2.18, "tensor": [[-1.86, -0.27, 0.13], [-0.27, -2.47, 0.13], [0.06, 0.06, -2.21]]}, {"site": "O7", "mean": -2.15, "tensor": [[-2.12, -0.01, 0.09], [0.06, -1.84, -0.29], [0.16, -0.25, -2.5]]}, {"site": "O8", "mean": -2.21, "tensor": [[-2.05, -0.07, -0.02], [-0.01, -1.94, -0.35], [0.05, -0.34, -2.64]]}, {"site": "O9", "mean": -2.19, "tensor": [[-2.05, -0.07, -0.02], [-0.02, -1.9, -0.39], [0.02, -0.34, -2.62]]}, {"site": "O10", "mean": -2.14, "tensor": [[-2.24, 0.01, 0.09], [0.09, -1.78, -0.27], [0.1, -0.23, -2.4]]}, {"site": "O11", "mean": -2.19, "tensor": [[-2.02, -0.23, 0.03], [-0.16, -2.49, 0.04], [-0.01, -0.03, -2.05]]}, {"site": "O12", "mean": -2.21, "tensor": [[-1.89, -0.24, 0.12], [-0.26, -2.5, 0.13], [0.04, 0.07, -2.23]]}, {"site": "O13", "mean": -2.17, "tensor": [[-2.3, -0.08, 0.09], [-0.03, -2.03, 0.22], [0.14, 0.11, -2.19]]}, {"site": "O14", "mean": -2.21, "tensor": [[-2.01, -0.2, 0.08], [-0.14, -2.3, 0.2], [0.1, 0.19, -2.3]]}, {"site": "O15", "mean": -2.19, "tensor": [[-2.41, 0.1, -0.26], [0.04, -2.09, -0.04], [-0.3, 0.05, -2.06]]}, {"site": "O16", "mean": -2.19, "tensor": [[-2.4, 0.06, -0.26], [0.02, -2.04, -0.04], [-0.28, 0.04, -2.13]]}, {"site": "O17", "mean": -2.22, "tensor": [[-2.43, 0.28, 0.04], [0.23, -2.29, 0], [0.09, 0.04, -1.93]]}, {"site": "O18", "mean": -2.21, "tensor": [[-2.0, 0.13, -0.14], [0.04, -2.5, 0.1], [-0.18, 0.1, -2.12]]}, {"site": "O19", "mean": -2.2, "tensor": [[-2.34, 0.07, 0.03], [0.02, -2.12, -0.18], [0.07, -0.12, -2.14]]}, {"site": "O20", "mean": -2.19, "tensor": [[-2.25, 0.32, -0.08], [0.25, -2.33, 0.13], [-0.11, 0.12, -2.0]]}, {"site": "O21", "mean": -2.21, "tensor": [[-2.41, 0.11, 0.27], [0.07, -2.03, -0.05], [0.32, -0.01, -2.21]]}, {"site": "O22", "mean": -2.17, "tensor": [[-2.06, 0.2, 0.01], [0.09, -2.26, 0.15], [-0.01, 0.08, -2.21]]}, {"site": "O23", "mean": -2.18, "tensor": [[-2.47, 0.21, 0.07], [0.21, -2.08, -0.07], [0.11, -0.03, -1.99]]}, {"site": "O24", "mean": -2.18, "tensor": [[-2.05, 0.1, -0.13], [0.06, -2.34, 0.04], [-0.18, 0.02, -2.17]]}], "infrared_active_frequencies_cm-1": [72, 78, 84, 87, 97, 100, 102, 104, 107, 111, 115, 117, 122, 126, 132, 136, 141, 146, 151, 155, 158, 161, 169, 172, 175, 178, 180, 184, 188, 190, 196, 203, 206, 212, 216, 226, 227, 230, 231, 240, 255, 265, 267, 270, 274, 280, 285, 286, 289, 295, 299, 312, 317, 320, 323, 326, 330, 341, 349, 353, 360, 366, 368, 383, 395, 402, 406, 410, 417, 418, 424, 428, 430, 446, 458, 462, 467, 474, 480, 488, 489, 498, 506, 515, 519, 529, 531, 539, 550, 555, 565, 571, 579, 582, 587, 596, 599, 602, 611, 616, 624, 631, 638, 648, 657, 663, 669, 676, 692, 705, 714], "permittivity_that_each_adds": [0.16, 0.1, 0.01, 0.1, 0.31, 0.22, 0.05, 0.2, 0.81, 0.18, 0.99, 0.25, 0.87, 0.01, 0.01, 0.03, 0.02, 0.05, 0.3, 0.08, 0.2, 0.67, 0.09, 0.12, 0.04, 0.1, 0.29, 0.0, 0.2, 0.37, 0.31, 0.01, 0.09, 0.28, 0.02, 0.09, 0.01, 0.03, 0.03, 0.08, 0.41, 0.15, 0.23, 0.27, 0.02, 0.02, 0.02, 0.01, 0.01, 0.03, 0.02, 0.01, 0.12, 0.09, 0.02, 0.21, 0.02, 0.0, 0.03, 0.1, 0.03, 0.2, 0.15, 0.02, 0.01, 0.31, 0.41, 0.1, 0.37, 0.54, 0.08, 0.03, 0.06, 0.0, 0.0, 0.03, 0.06, 0.07, 0.14, 0.15, 0.05, 0.11, 0.03, 0.0, 0.0, 0.02, 0.02, 0.0, 0.01, 0.01, 0.02, 0.01, 0.02, 0.02, 0.0, 0.0, 0.01, 0.01, 0.02, 0.02, 0.01, 0.01, 0.04, 0.0, 0.04, 0.01, 0.01, 0.0, 0.0, 0.0, 0.0], "other_optical_frequencies_cm-1": [], "highest_polar_longitudinal_frequency_cm-1": 715}, "structure": {"cell": {"a": 6.214, "b": 6.28, "c": 12.418, "alpha": 99.69, "beta": 99.26, "gamma": 99.4}, "sites": [["In", "1a", 0, 0, 0], ["In", "1a", 0.0014, 0.0001, 0.5053], ["In", "1a", 0.0874, 0.2599, 0.2806], ["In", "1a", 0.2528, 0.5538, 0.0445], ["In", "1a", 0.5366, 0.1795, 0.6495], ["In", "1a", 0.7051, 0.4706, 0.9129], ["In", "1a", 0.7098, 0.4728, 0.4164], ["In", "1a", 0.79, 0.7312, 0.6952], ["Sn", "1a", 0.0821, 0.2639, 0.7804], ["Sn", "1a", 0.2546, 0.5438, 0.5466], ["Sn", "1a", 0.3961, 0.8681, 0.8461], ["Sn", "1a", 0.3989, 0.8659, 0.3477], ["Sn", "1a", 0.5314, 0.1893, 0.147], ["Sn", "1a", 0.7909, 0.7311, 0.1917], ["O", "1a", 0.0806, 0.9118, 0.2917], ["O", "1a", 0.0861, 0.9382, 0.8072], ["O", "1a", 0.2168, 0.2991, 0.6443], ["O", "1a", 0.2191, 0.2773, 0.1373], ["O", "1a", 0.2939, 0.5526, 0.8727], ["O", "1a", 0.2999, 0.5591, 0.3832], ["O", "1a", 0.3417, 0.9788, 0.5006], ["O", "1a", 0.3511, 0.9564, 0.01], ["O", "1a", 0.4379, 0.7722, 0.684], ["O", "1a", 0.4612, 0.7522, 0.1928], ["O", "1a", 0.4808, 0.1815, 0.8179], ["O", "1a", 0.4924, 0.1754, 0.3099], ["O", "1a", 0.5633, 0.452, 0.5561], ["O", "1a", 0.5738, 0.4406, 0.0571], ["O", "1a", 0.7076, 0.8056, 0.8861], ["O", "1a", 0.7156, 0.8106, 0.3901], ["O", "1a", 0.7977, 0.0399, 0.1412], ["O", "1a", 0.808, 0.4504, 0.2523], ["O", "1a", 0.8265, 0.0466, 0.6458], ["O", "1a", 0.8275, 0.4453, 0.7567], ["O", "1a", 0.9671, 0.6919, 0.0608], ["O", "1a", 0.9795, 0.2852, 0.9337], ["O", "1a", 0.9858, 0.6834, 0.5573], ["O", "1a", 0.9874, 0.2875, 0.4392]], "relaxed_in": "r²SCAN", "starting_structure": "a calculated one from the Materials Project"}, "ground_state": {"method": "r²SCAN", "program": "dft", "energy_above_hull_meV_per_atom": 39, "magnetic_order": "none"}, "notes_on_the_results": {"notes": ["Of the 12.9 that the ions add to the mean permittivity, 0.99 comes from the vibration at 115 cm⁻¹ (kinetic energy 50% In, 28% Sn and 22% O). The lowest vibration that adds 0.1 or more is at 72 cm⁻¹ (46% In, 37% Sn and 18% O), and adds 0.16. The polar vibrations' mean frequency, weighted by what each adds and taken over inverse squares, is 155 cm⁻¹.", "The lowest optical vibration's kinetic energy is 46% In, 37% Sn and 18% O, and the highest one's 98% O."]}, "run_times": {"this_property": ["r²SCAN DFPT Γ-point phonons, permittivity and Born charges with their ground state (38 atoms, 40 k-points, further k-points of its own for the field's response): 16 min on 16 vCPUs (AMD EPYC)."]}}